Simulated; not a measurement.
{"film": "amorphous Ga₂O₃", "defect": "an oxygen vacancy", "method": "Plane-wave PAW DFT in VASP 6.6.1, with the potentials In_d, Ga_d_GW, Zn, O and H, at 450 eV, in a periodic amorphous cell of about 72 metal atoms, made self-consistent at the one k-point (¼, ¼, ¼). Each run begins with a rough one in PBEsol, which in a charged cell gives a BRMIX warning, as it starts from neutral atoms. Every run is a single point at a structure that r²SCAN relaxed in our DFT code, in a cell that a learned potential had quenched. A defect's structure is a minimum from a search about one site. It needn't be the lowest there, nor its charge the stable one. The cell has one defect for about 100 O, and a uniform background cancels any charge. Its O are matched to the perfect film's by the least movement, which also names any vacant site, and a distance from the defect is from the nearest of that site and its H. The O K edge is the absorption of X-rays by one O's 1s electron, in the dipole approximation, as the mean of three polarisations. The cell is made self-consistent, without spin, with a whole 1s electron or half of one taken from that O and from the cell, in the meta-GGA r²SCAN or LAK. With that density held, the empty levels are found at four special k-points. A line's energy is its level, plus the cost in total energy of the whole hole in the same functional, plus one constant for each method, which puts crystalline ZnO's highest peak at 537.6 eV, the median of seven published spectra, which span 1.1 eV. Lines are Gaussians, 1 eV wide at half height, and there are no vibrations or excitations of a second electron. Everything is for 528 to 548 eV. The edge is where the cross-section first reaches 0.25 Mb, the mean energy is weighted by it, and a peak is a maximum that stands out by 3% of the highest. An initial-state shift is the depth of r²SCAN's 1s level with no hole, less the mean in the perfect cell. For that, the levels of the half of the atoms that lie furthest from the defect are aligned with the perfect cell's. The O is the hydroxyl's, or at a vacancy the one within 4 Å whose level the vacancy changes most, up or down. It's compared with the O at the same site of the perfect film. A film's spectrum would be the mean over all its O. The initial-state shifts aren't corrected for the charged defect's periodic images or background. In, Ga and Zn count as bonded to O within 2.65, 2.35 and 2.5 Å, and to H within 2.45, 2.2 and 2.25, and H to O within 1.3.", "film's_making": "The film is modelled by 8 cubic, periodic and stoichiometric cells of 180 atoms, with no surface and no hydrogen of their own. A learned potential cooled each from a melt, at 10 K/ps from 1,900 to 700 K, at no pressure. r²SCAN relaxed the cells to zero pressure, though a cube keeps a shear stress of about 1 GPa, and aged them: it put a vacancy (neutral, and +2) or a proton at each O, or a hydride beside each metal atom, relaxed, undid that and relaxed again, and kept any form that was over 0.04 eV lower with no O–O or metal–metal bond. A wider search can still find lower ones. A sputtered or ALD film isn't made so, and its structure may differ.", "known_errors": "At three sites in r²SCAN with a whole hole, a 3×3×3 mesh in place of the four k-points changed the cross-section by 1% on average, and moved the edge and peaks by at most 0.1 eV, though a faint peak can come or go. No larger cell was tried, and no second code has repeated a spectrum.", "lab_check": "Six measured peaks of crystalline β-Ga₂O₃, In₂O₃ and Mg(OH)₂ were compared with our nearest ones. On the scale that we had fixed beforehand, from the highest peaks of ZnO and MgO, r²SCAN's with a whole hole were 1.0 eV off on average, or 30% of the peaks' spacing, which misses our bar of 15%. That matched different peaks of MgO, so after seeing the spectra we set the scale here on ZnO alone. On it the miss is 0.5 eV (15%) with a whole hole in either functional, which is no fresh test. Half a hole does as well on the oxides, but gives no separate first peak in the hydroxide. The heights weren't checked, and we found no measured spectrum of a film like these or of a defect.", "series": "O K edges: oxygen vacancies in amorphous Ga₂O₃", "cell": {"name": "cell 6, site 144, from a later search", "atoms_with_no_defect": "Ga72 O108", "side_Å": 12.91, "film's_density_g/cm³": 5.26}, "charge": "+2", "metals_about_the_vacant_site_in_the_perfect_film": "Ga3", "atoms_within_4_Å_of_the_defect_or_described_below,_by_their_numbers_in_this_cell,_xyz_in_Å": "the vacant site: 0.00 0.00 0.00; O 113: 1.59 0.94 0.40; O 85: -1.52 -0.23 -1.40; Ga 2: -2.22 0.81 -0.01; O 93: -1.16 2.21 0.57; Ga 44: 0.02 -0.41 -2.63; O 149: -2.18 0.19 1.77; Ga 8: 2.14 0.11 1.86; O 170: 1.89 0.22 -2.28; Ga 37: 2.34 1.59 -1.08; Ga 40: -0.89 1.51 2.48; O 128: 0.83 0.74 2.97; O 79: 1.74 -1.73 2.12; O 81: 0.78 -2.06 -2.40; O 105: 0.84 -3.48 0.01; Ga 47: 2.36 -2.64 0.63; Ga 24: -2.55 -1.53 -2.28; O 176: 3.38 -1.67 -0.57; Ga 3: 2.68 -1.49 -2.36; O 97: -0.20 1.02 -3.73; Ga 6: -0.13 -3.54 -1.60", "about_this_form": ["The perfect film here is a lower form of the cell, to which the search for this defect led."], "O": "atom 113", "is": "the most changed O within 4 Å", "neighbours_(and_how_many_O_each_metal_has)": "Ga at 1.77 Å (4 O), Ga at 1.78 Å (4 O)", "from_the_defect_Å": 1.89, "in_the_perfect_film": "Ga at 1.82 Å (4 O), Ga at 1.86 Å (4 O), Ga at 2.13 Å (5 O)", "moved_from_there_Å": 1.07, "initial-state_shift_in_r²SCAN_eV": -1.14, "of_which_the_change_from_the_perfect_film_eV": -0.73, "absorption_in_the_perfect_film": {"cross-section_in_Mb_at_every_0.5_eV_from_528_eV": {"r²SCAN, whole hole": "0.00 0.00 0.00 0.00 0.00 0.00 0.01 0.06 0.21 0.50 0.73 0.81 0.80 0.81 0.92 0.97 0.81 0.68 0.65 0.65 0.72 0.76 0.77 0.76 0.69 0.59 0.54 0.52 0.49 0.45 0.39 0.38 0.40 0.37 0.35 0.38 0.39 0.37 0.37 0.39 0.40", "r²SCAN, half a hole": "0.00 0.00 0.00 0.00 0.00 0.00 0.02 0.09 0.22 0.37 0.50 0.59 0.68 0.83 1.09 1.14 0.94 0.81 0.74 0.71 0.74 0.81 0.91 0.94 0.89 0.83 0.77 0.71 0.66 0.58 0.52 0.51 0.47 0.43 0.43 0.45 0.43 0.42 0.45 0.47 0.44", "LAK, whole hole": "0.00 0.00 0.00 0.00 0.00 0.00 0.02 0.08 0.25 0.54 0.71 0.78 0.78 0.82 0.96 0.98 0.79 0.65 0.59 0.60 0.68 0.72 0.71 0.69 0.62 0.55 0.54 0.52 0.50 0.46 0.39 0.37 0.38 0.36 0.35 0.38 0.39 0.37 0.36 0.38 0.38"}, "peaks_in_eV_(and_Mb)": {"r²SCAN, whole hole": "535.4 (0.98), 539.1 (0.77)", "r²SCAN, half a hole": "535.3 (1.17), 539.4 (0.94)", "LAK, whole hole": "535.3 (1.00), 538.5 (0.72)"}, "edge_eV": {"r²SCAN, whole hole": 532.08, "r²SCAN, half a hole": 532.09, "LAK, whole hole": 531.99}, "mean_energy_eV": {"r²SCAN, whole hole": 538.82, "r²SCAN, half a hole": 539.25, "LAK, whole hole": 538.77}}, "absorption_with_the_defect": {"cross-section_in_Mb_at_every_0.5_eV_from_528_eV": {"r²SCAN, whole hole": "0.00 0.00 0.00 0.00 0.01 0.07 0.16 0.30 0.49 0.55 0.54 0.54 0.57 0.59 0.70 0.95 1.07 0.85 0.63 0.65 0.74 0.68 0.57 0.49 0.46 0.49 0.55 0.58 0.53 0.47 0.43 0.40 0.39 0.39 0.41 0.43 0.42 0.38 0.34 0.33 0.36", "r²SCAN, half a hole": "0.00 0.00 0.00 0.01 0.03 0.09 0.18 0.31 0.41 0.44 0.47 0.54 0.56 0.52 0.61 0.85 1.07 1.07 0.88 0.82 0.86 0.81 0.73 0.64 0.60 0.64 0.69 0.68 0.64 0.58 0.52 0.49 0.48 0.51 0.52 0.53 0.49 0.42 0.39 0.39 0.42", "LAK, whole hole": "0.00 0.00 0.00 0.00 0.02 0.08 0.16 0.33 0.50 0.54 0.54 0.57 0.61 0.65 0.77 0.97 0.97 0.74 0.59 0.63 0.70 0.64 0.53 0.46 0.46 0.51 0.56 0.55 0.48 0.43 0.40 0.38 0.37 0.38 0.41 0.42 0.41 0.36 0.32 0.33 0.36"}, "peaks_in_eV_(and_Mb)": {"r²SCAN, whole hole": "535.9 (1.08), 538.0 (0.74), 541.4 (0.58), 545.6 (0.43)", "r²SCAN, half a hole": "533.8 (0.57), 536.2 (1.11), 538.0 (0.86), 541.2 (0.70), 545.4 (0.53)", "LAK, whole hole": "535.7 (1.01), 538.0 (0.70), 541.2 (0.57), 545.5 (0.42)"}, "edge_eV": {"r²SCAN, whole hole": 531.35, "r²SCAN, half a hole": 531.27, "LAK, whole hole": 531.31}, "mean_energy_eV": {"r²SCAN, whole hole": 538.74, "r²SCAN, half a hole": 539.14, "LAK, whole hole": 538.65}}, "change_from_the_perfect_film_eV": {"edge": {"r²SCAN, whole hole": -0.73, "r²SCAN, half a hole": -0.82, "LAK, whole hole": -0.68}, "mean energy": {"r²SCAN, whole hole": -0.09, "r²SCAN, half a hole": -0.11, "LAK, whole hole": -0.12}}, "run_times": ["r²SCAN ground state, with core levels and field gradients, in VASP, 2 runs (179 to 180 atoms): 517 to 766 s each on 16 vCPUs (AMD EPYC, Intel Xeon).", "r²SCAN single point with a core hole, and its absorption at that density, in VASP, 2 runs (179 to 180 atoms): 1,395 to 1,813 s each on 16 vCPUs (AMD EPYC).", "r²SCAN single point with half a core hole, and its absorption at that density, in VASP, 2 runs (179 to 180 atoms): 1,925 to 2,569 s each on 16 vCPUs (AMD EPYC).", "LAK single point with a core hole, and its absorption at that density, in VASP, 2 runs (179 to 180 atoms): 1,854 to 2,511 s each on 16 vCPUs (AMD EPYC).", "LAK ground state, with core levels and field gradients, in VASP, 2 runs (179 to 180 atoms): 679 to 760 s each on 16 vCPUs (AMD EPYC)."]}